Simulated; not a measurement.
{"formula": "Sc2CoPd", "space_group": "P4/mmm", "property": "altermagnetism and spin splitting", "method": {"name": "r²SCAN", "program": "dft", "known_error": "Its classing of a given order agreed with a second analysis for all 137 antiferromagnets in our tests, so it is as sure as the calculated order and structure."}, "notes": ["The remaining notes are on the crystal's structure and ground state.", "r²SCAN puts the magnetic metals Cr, Fe and Co too low in energy beside many of their compounds, so one that has been made can seem unstable, most of all where that element is among its competing phases.", "r²SCAN can give a metal moments that are too large, or that the real one lacks, and can choose the wrong order."], "caution": "The crystal's structure or ground state is in some doubt; see the notes after the results.", "structure": {"cell": {"a": 4.542, "c": 3.274}, "sites": [["Sc", "2e", 0, 0.5, 0.5], ["Co", "1a", 0, 0, 0], ["Pd", "1c", 0.5, 0.5, 0]], "relaxed_in": "r²SCAN", "starting_structure": "a calculated one from the Alexandria database"}, "values": {"is_altermagnet": false, "largest_spin_moment_within_a_sphere_μB": 1.5}, "ground_state": {"method": "r²SCAN", "program": "dft", "energy_above_hull_meV_per_atom": 31, "magnetic_order": "antiferromagnetic"}, "notes_on_the_results": {"notes": ["In the calculated order, spins are parallel out to 3.27 Å, and opposed in all of the Co–Co pairs at 4.54 Å and in all at 5.60 Å. The real crystal's pattern can be another.", "It isn't an altermagnet, since a translation takes one spin's atoms to the other's, which makes the two spins' bands the same at every k-point. None of the orders that were searched is one.", "The remaining notes are on the crystal's structure and ground state.", "The crystal lies 31 meV per atom above another structure of this formula, one from Alexandria in space group P4/mmm too but with its atoms arranged differently."]}}